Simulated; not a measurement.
{"formula": "SrGaAlS4", "space_group": "P4/nbm", "property": "relaxed structure and formation energy", "method": {"name": "r²SCAN", "program": "dft", "known_error": "On compounds other than oxides and halides in our tests, it missed measured formation enthalpies by 0.06 eV per atom and volumes by 1.6% on average. Its competing phases and elements may have used any of our builds. Put on one zero, their energies agreed within 0.13 meV per atom in nine of ten, but about one magnetic run in fifty ended in another state."}, "notes": ["A learned potential took the relaxation's first steps, and DFT finished it. No distortion of lower symmetry was looked for, except any that an order of spins or orbitals brings, so the crystal may be unstable against one.", "The hull is built from a list of measured and predicted phases of these elements, in the same method. Most of those were relaxed by a learned potential and then loosely by DFT, which in a few left the potential's cell as it was.", "Our list of phases has no other structure of this formula, so none was compared.", "The gap in r²SCAN is typically 20 to 30% too narrow, by our tests."], "values": {"formation_energy_eV_per_atom": -1.519, "energy_above_hull_meV_per_atom": 21, "cohesive_energy_eV_per_atom": 4.38, "band_gap_eV": 3.11, "gap_is_direct": false, "least_direct_gap_eV": 3.43, "density_g_per_cm3": 3.11, "volume_Å3_per_atom": 23.81, "magnetic_order": "none", "dimensions_of_bonding": 3, "is_polar": false, "nearest_neighbours_Å": {"Al–S": 2.25, "Ga–S": 2.3, "Sr–S": 3.16}, "neighbours": {"Sr": "8 S at 3.16 Å", "Ga": "4 S at 2.30 Å [GaS₄ tetrahedron, angles 97 to 116°]", "Al": "4 S at 2.25 Å [AlS₄ tetrahedron, angles 100 to 115°]", "S": "1 Al at 2.25 Å, 1 Ga at 2.30 Å (Al–S–Ga 82°) and 2 Sr at 3.16 Å"}, "shortest_distances_of_other_pairs_Å": {"Ga–Al": 2.97, "Sr–Al": 3.74}, "lowest_mixture_of_other_formulas": [{"formula": "SrAl2S4", "space_group": "Fddd", "share_of_atoms": 0.5, "formation_energy_eV_per_atom": -1.702, "structure_is_from": "the Materials Project"}, {"formula": "SrGa2S4", "space_group": "Fddd", "share_of_atoms": 0.5, "formation_energy_eV_per_atom": -1.379, "structure_is_from": "the Materials Project"}], "energy_above_that_mixture_meV_per_atom": 21}, "structure": {"origin_choice": 2, "cell": {"a": 7.487, "c": 5.948}, "sites": [["Sr", "2a", 0.25, 0.25, 0], ["Ga", "2d", 0.75, 0.25, 0.5], ["Al", "2c", 0.75, 0.25, 0], ["S", "8m", 0.0873, 0.9127, 0.2445]], "relaxed_in": "r²SCAN", "before_relaxation": {"source": "a calculated one, made by putting other elements into a structure from the Materials Project or the Crystallography Open Database and relaxing it with the learned potential PET-OMat", "space_group": "P4/nbm", "origin_choice": 2, "cell": {"a": 7.538, "c": 5.989}, "sites": [["Sr", "2a", 0.25, 0.25, 0], ["Ga", "2d", 0.75, 0.25, 0.5], ["Al", "2c", 0.75, 0.25, 0], ["S", "8m", 0.087, 0.913, 0.243]]}}, "notes_on_the_results": {"notes": ["Through its 8 S, Sr shares edges with 4 Sr and 4 Al, and corners with 8 Ga. Through its 4 S, Ga shares edges with 2 Al, and corners with 8 Sr. Through its 4 S, Al shares edges with 4 Sr and 2 Ga.", "The formation energy is relative to fcc Sr (ferromagnetic in r²SCAN, unlike the real metal; the moments lower that metal by about 8 meV per Sr atom), α-Ga, fcc Al and orthorhombic S₈.", "No moments survive from a start with parallel spins.", "The band gap is indirect, from a point near k = (0.25, 0.25, 0) to Z. The least direct gap lies at Z. Here k is in the reciprocal axes of the conventional cell."]}, "run_times": {"relaxation_and_ground_state": ["The learned potential PET-MAD, first guess at the structure, which DFT may not use (14 atoms): 15 s on 4 vCPUs (AMD EPYC).", "r²SCAN single point, 2 runs (14 atoms): 13 s (175 k-points) and 16 s (36 k-points, spin-polarised) on 4 vCPUs (AMD EPYC).", "r²SCAN relaxation (14 atoms, 36 k-points, 4 steps): 17 s on 4 vCPUs (AMD EPYC).", "r²SCAN single point with band energies, 2 runs (14 atoms, 36 k-points): 14 s (bands at 29 k-points) and 19 s (bands at 40 k-points) on 4 vCPUs (AMD EPYC).", "Together these used 6.3 vCPU-minutes."]}}